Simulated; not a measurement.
{"formula": "MgCd4S5", "space_group": "I-4", "property": "point defect", "of": {"defect": "S on Cd's site"}, "method": {"name": "r²SCAN+rVV10 supercell at one k-point, searched from several starting structures in PBEsol, corrected for its size, and set against HSE06's band edges", "program": "VASP 6.6.1, with our DFT code for the band edges and the permittivity, and pydefect 0.10.1 for the correction"}, "notes": ["Charges from +4 to −2 were calculated, in a supercell of 50 atoms whose images lie 10.9 Å apart. There, at one mean-value k-point, away from Γ, VASP relaxed 21 defect structures with PBEsol, and then, with r²SCAN+rVV10, the best at each charge that the defect held. A relaxation stops, often at its first step in the second functional, once it is predicted to gain under 4 meV more in the first or 8 meV in the second, and that gain is counted. One that runs out of steps may have up to 50 meV left. The size correction (after Kumagai and Oba) uses a static permittivity of 8.2.", "The remaining notes are on the crystal's structure and ground state.", "The gap in r²SCAN+rVV10 is typically 20 to 30% too narrow, by our tests."], "caution": "Some of these results are doubtful; see the notes after them.", "structure": {"cell": {"a": 9.181, "c": 5.81}, "sites": [["Mg", "2a", 0, 0, 0], ["Cd", "8g", 0.1005, 0.2981, 0.5008], ["S", "2c", 0, 0.5, 0.25], ["S", "8g", 0.0966, 0.8053, 0.7585]], "relaxed_in": "r²SCAN+rVV10", "starting_structure": "a calculated one, made by putting other elements into a structure from the Materials Project or the Crystallography Open Database and relaxing it with the learned potential PET-OMat"}, "values": {"host_band_gap_eV": 2.58, "stable_charges": [2, 1, 0, -1, -2], "transition_levels": [{"charges": "+2/+1", "above_valence_band_eV": 0.29, "below_conduction_band_eV": 2.3}, {"charges": "+1/0", "above_valence_band_eV": 0.8, "below_conduction_band_eV": 1.78}, {"charges": "0/-1", "above_valence_band_eV": 1.75, "below_conduction_band_eV": 0.84}, {"charges": "-1/-2", "above_valence_band_eV": 2.11, "below_conduction_band_eV": 0.48}], "formation_energy_with_fermi_level_at_valence_band_top_eV": {"+3": 1.56, "+2": 1.12, "+1": 1.41, "0": 2.21, "-1": 3.96, "-2": 6.07}, "formation_energy_with_fermi_level_in_mid_gap_eV": 2.21, "growth_for_these_energies": {"favours_the_defect": "most", "chemical_potentials_from_elements_at_0_K_eV": {"S": -0.01, "Cd": -1.56}, "in_equilibrium_with": ["the phases into which the crystal would decompose, in its place", "solid CdS from the Materials Project", "solid MgS from the Materials Project", "solid MgS₂ (structure by analogy)"]}, "opposite_growth": {"chemical_potentials_from_elements_at_0_K_eV": {"S": -1.57, "Cd": 0.0}, "in_equilibrium_with": ["the phases into which the crystal would decompose, in its place", "elemental Cd", "solid CdS from the Materials Project"], "adds_to_formation_energy_eV": 3.11}, "unpaired_electrons": {"+2": 0, "+1": 1, "0": 0, "-1": 1, "-2": 0}, "capture_of_a_carrier": {"charge_before": -1, "captures": "hole", "zero_phonon_line_eV": 1.75, "relaxation_energy_eV": 0.86, "mean_phonon_energy_meV": 16, "huang_rhys_factor": 52.5, "classical_barrier_to_nonradiative_capture_eV": 0.23, "emission_peak_if_radiative_eV": 0.89, "emission_width_at_300_K_eV": 0.5}}, "ground_state": {"method": "r²SCAN+rVV10", "program": "our DFT code", "energy_above_hull_meV_per_atom": 14, "magnetic_order": "none"}, "notes_on_the_results": {"notes": ["Aligned by the mean electrostatic potential, HSE06's valence-band top lies 0.38 eV below r²SCAN+rVV10's, and its conduction-band bottom 0.23 eV above r²SCAN+rVV10's, whose gap is 1.97 eV with the supercell's settings. Unless it is said below, a deep level stays put while those edges move, so its depth changes by that edge's shift.", "At a charge of +2, it has 4 S at 2.02 to 2.59 Å, where Cd had 4 S at 2.53 Å. At a charge of +1, with one unpaired electron and 80% of the atoms' spin on three S, it has 2 S at 2.12 Å, where Cd had 4 S at 2.53 Å (of which 2 S are now 2.91 Å away), and lies 0.4 Å off the site. At a charge of 0, it has 3 S at 2.21 to 2.68 Å, where Cd had 4 S at 2.53 Å (of which 1 S is now 3.31 Å away), and lies 0.9 Å off the site. At a charge of −1, with one unpaired electron and 56% of the atoms' spin on one S, it has 1 S at 2.09 Å, where Cd had 4 S at 2.53 Å (of which 3 S are now 2.87 to 3.45 Å away), and lies 1.3 Å off the site. At a charge of −2, it has 1 S at 2.15 Å, 1 Mg at 2.51 Å and 1 Cd at 2.59 Å, where Cd had 4 S at 2.53 Å (of which 3 S are now 3.12 to 3.68 Å away), and lies 1.9 Å off the site, and one S atom has moved 1.1 Å away from the defect's site.", "These energies put the crystal 14 meV per atom above its competing phases of other formulas, which is within the functional's error, so it is taken as level with them, which narrows the chemical potentials' range or fixes them.", "At a charge of −1 the defect can capture a hole from the valence-band top, which frees 1.75 eV. The atoms then move, by 9.2 amu^½ Å in mass-weighted distance, and give 0.86 eV to phonons, so the emission peaks at 0.89 eV. Of that relaxation, 0.13 eV is the correction for the cell's size, mostly for the ions' polarisation beyond it. The motion and its forces are only those within the cell. By the forces that set off that motion, the phonons' mean energy is 16 meV, and so the Huang–Rhys factor is 53. That makes the band 0.28 eV wide at half its height in the cold, and 0.50 eV at 300 K. The two states' parabolas cross 0.23 eV up, which is the classical barrier to capture without light. Any error in HSE06's gap passes into these energies. Stiff modes rule the phonons' mean energy, so the Huang–Rhys factor is a lower bound. In our tests in GaN, this method's emission peaks were 0.15 to 0.9 eV too low.", "That near the valence-band top, and at so high a charge, (+2/+1) may not lie in the gap at all, given the error of the correction for the cell's size.", "With the Fermi level at the valence-band top, the formation energy is 2.46 eV at a charge of +4. By these runs that charge is never stable, and in a larger cell the defect may not keep it.", "At a charge of +3, where it isn't stable, the last carriers may be the band's own, which only so small a cell holds near the defect. The size correction reaches 2.0 eV, so the energy at a charge of +3 is less sure. The level (+2/+1) lies inside r²SCAN's own valence band, and would leave the gap if it moved with that edge to HSE06's. Only the nearest neighbours are listed, so longer bonds may be left out. HSE06 often makes so wide a gap too narrow, by a few tenths of an eV or, in the widest, by over 2 eV, so levels may lie further from one edge or both than is given, and one just inside the true gap may be missed. The edges' error also passes into the formation energies of charged states, and of those with a shallow or localised carrier."], "on_the_method": {"known_error": "This sort of defect wasn't checked systematically, but donors' levels deeper than 0.1 eV were 0.4 eV from measured ones on average, and anion vacancies' 0.6 eV; formation energies were 0.5 eV off for Schottky and Frenkel pairs, nearly all in halides, and a like calculation of neutral oxygen vacancies was 0.8 eV off."}}, "run_times": {"this_property": ["Our DFT code, r²SCAN single point, 2 runs (10 atoms): 8 s (45 k-points) and 16 s (160 k-points) on 4 vCPUs (AMD EPYC).", "Our DFT code, r²SCAN single point with band energies, 2 runs (10 atoms, 45 k-points): 8 s (bands at 3 k-points) and 15 s (bands at 42 k-points) on 4 vCPUs (AMD EPYC).", "Our DFT code, HSE06 single point (10 atoms, 45 k-points): 36 s on 16 vCPUs (AMD EPYC).", "Our DFT code, r²SCAN single point with band energies (10 atoms, 5×5×5 k-mesh, bands at 4 k-points): 12 s on 4 vCPUs (AMD EPYC).", "Our DFT code, r²SCAN DFPT Γ-point phonons, permittivity and Born charges with their ground state (10 atoms, 81 k-points, further k-points of its own for the field's response): 50 s on 16 vCPUs (AMD EPYC).", "pydefect, finite-size charge corrections, 24 runs: 2 to 3 s each on 4 vCPUs (AMD EPYC), summing to 54 s.", "Its runs, timed or not, include those on the perfect crystal, and any on an element, but not those behind its hull of competing phases."]}}